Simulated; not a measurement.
{"formula": "Nb2Co3Ge", "space_group": "P6_3/mmc", "property": "plasma frequency and Fermi velocity", "method": {"name": "r²SCAN", "program": "The DFT code and BoltzTraP2 26.3.1", "known_error": "In our tests on 28 metals, its plasma frequencies missed the measured ones by 13% in the median and were mostly too high, most of all in the magnets Fe and FeSn, at 1.7 and 2.6 times the measured."}, "notes": ["BoltzTraP2 interpolated the bands from 675 irreducible k-points. The sums over the Fermi surface are at 300 K, without spin–orbit coupling. The plasma frequency is Drude's, unscreened. All electrons are taken to have one mean free path λ, which isn't calculated. Correlations that make electrons heavier are left out.", "These are the figures of the magnetic order that is given, and can change much with that order.", "The remaining notes are on the crystal's structure and ground state.", "r²SCAN puts the magnetic metals Cr, Fe and Co too low in energy beside many of their compounds, so one that has been made can seem unstable, most of all where that element is among its competing phases.", "r²SCAN can give a metal moments that are too large, or that the real one lacks, and can choose the wrong order."], "values": {"plasma_frequency_eV": 3.07, "rms_fermi_velocity_1e5_m_per_s": 2.87, "resistivity_times_mean_free_path_1e-16_ohm_m2": 15.8, "lowest_plasma_frequency_eV": 2.44, "highest_plasma_frequency_eV": 4.05, "resistivity_times_mean_free_path_along_best_axis_1e-16_ohm_m2": 9.26, "resistivity_times_mean_free_path_along_worst_axis_1e-16_ohm_m2": 24.3, "spin_polarisation_of_current_percent": 14}, "structure": {"cell": {"a": 4.839, "c": 8.08}, "sites": [["Nb", "4f", "1/3", "2/3", 0.0694], ["Co", "6h", 0.8268, 0.6536, 0.25], ["Ge", "2a", 0, 0, 0]], "relaxed_in": "r²SCAN", "starting_structure": "a calculated one from the Materials Project"}, "ground_state": {"method": "r²SCAN", "program": "dft", "energy_above_hull_meV_per_atom": 53, "magnetic_order": "ferromagnetic"}, "notes_on_the_results": {"notes": ["The plasma frequency is 2.44 eV in the ab plane and 4.05 along c, with a root mean square of 3.07.", "The resistivity times λ is 24.3 × 10⁻¹⁶ Ω m² in the ab plane and 9.26 along c, with a harmonic mean of 15.8.", "The mean plasma frequency is 2.33 eV for the majority spin and 2.01 eV for the minority spin, which add in squares. In these sums the two spins have 0.25 and 0.35 states per eV and atom, with root-mean-square velocities of 3.35 and 2.46 × 10⁵ m/s. With one relaxation time, the current's spin polarisation is 14%, in favour of the majority spin."]}, "run_times": {"this_property": ["r²SCAN single point with band energies, 8 runs (12 atoms, 600 k-points, spin-polarised): from 17 s (bands at 56 k-points) to 50 s (bands at 320 k-points) on 16 vCPUs (AMD EPYC), summing to 4.2 min.", "BoltzTraP2, band interpolation and Boltzmann transport, 4 runs (12 atoms, 17 bands): from 7 s (56 irreducible k-points) to 11 s (675 irreducible k-points) on 4 vCPUs (AMD EPYC), summing to 33 s.", "Together these used 70 vCPU-minutes."]}}